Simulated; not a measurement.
{"formula": "Cs2KCa2Cl7", "space_group": "I4/mmm", "property": "Bader charges", "method": {"name": "r²SCAN+rVV10, with Bader's analysis of the density", "program": "our DFT code", "known_error": "In our tests on over 100 crystals, our DFT code's and VASP's mean charges of an element differed by 0.01 e in the median, and by about 0.3 e at most, in perchlorates, where our DFT code's match a calculation with all the electrons."}, "notes": ["A Bader charge is not an oxidation state: in a salt it's usually smaller, and in an alloy it also counts how the atoms share the space.", "Our own script averages the atoms' charges, and gives any maximum of the density on a bond between two like atoms of a non-metal or metalloid to those atoms.", "The remaining notes are on the crystal's structure and ground state.", "The gap of a halide in r²SCAN+rVV10 is typically 25 to 35% too narrow, by our tests."], "values": {"mean_charges_e": {"Cs": 0.87, "K": 0.91, "Ca": 1.58, "Cl": -0.83}, "mean_basin_volumes_Å3": {"Cs": 39.4, "K": 25.5, "Ca": 12.4, "Cl": 35.8}}, "structure": {"cell": {"a": 5.323, "c": 27.57}, "sites": [["Cs", "4e", 0, 0, 0.1817], ["K", "2a", 0, 0, 0], ["Ca", "4e", 0, 0, 0.4029], ["Cl", "2b", 0, 0, 0.5], ["Cl", "4e", 0, 0, 0.3053], ["Cl", "8g", 0, 0.5, 0.0919]], "relaxed_in": "r²SCAN+rVV10", "starting_structure": "a calculated one from the Alexandria database"}, "ground_state": {"method": "r²SCAN+rVV10", "program": "our DFT code", "energy_above_hull_meV_per_atom": 42, "magnetic_order": "none"}, "notes_on_the_results": {"notes": ["The basins leave out 3% of the cell, where the density is under 0.001 electrons per bohr³."]}, "run_times": {"this_property": ["Our DFT code, r²SCAN+rVV10 single point with Bader charges (12 atoms, 100 k-points): 28 s on 4 vCPUs (Intel Xeon)."]}}